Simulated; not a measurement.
{"formula": "Cu2BeSiS4", "space_group": "I-42m", "property": "Seebeck coefficient against doping and temperature", "of": {"carriers": "electrons"}, "method": {"name": "Boltzmann equation at a constant relaxation time, on HSE06's bands with spin–orbit coupling", "program": "The DFT code and BoltzTraP2 26.3.1", "known_error": "In our only tests with gaps over 1 eV in r²SCAN, on three oxides and TiCoSb, whose gaps reach 2.2 eV, it fell short of all 14 measured coefficients, typically by a third. Our tests had bands that were fitted to HSE06's levels at fewer k-points."}, "notes": ["Each mass is that of one parabolic band with as many electrons and the same conductivity or Seebeck coefficient.", "The values without an axis are for grains of all orientations side by side.", "While one sign of carrier conducts, the coefficient depends on how the relaxation time changes with energy, and not on its length. The second set of values has scattering in proportion to the density of states, which in doped crystals missed measurements by more, nearly always falling short, and sometimes had the wrong sign.", "Doping only moves the Fermi level in the static crystal's bands, which is crude at 10²¹ per cm³. Phonon drag and polarons are left out, and whether the crystal can be so doped or so heated isn't calculated.", "The remaining notes are on the crystal's structure and ground state.", "r²SCAN puts Cu's and Ag's filled d levels too high, so such a compound's gap is typically 0.6 to 1.1 eV too narrow, and can close."], "caution": "The crystal's structure or ground state is in some doubt; see the notes after the results.", "values": {"net_doping_per_cm3": [1e+18, 1e+19, 1e+20, 1e+21], "seebeck_coefficient_microvolt_per_K": {"300 K": [-539, -344, -171, -81], "600 K": [-677, -480, -291, -144], "900 K": [-755, -557, -362, -187]}, "seebeck_coefficient_with_scattering_by_density_of_states_microvolt_per_K": {"300 K": [-455, -261, -93, -32], "600 K": [-570, -373, -186, -72], "900 K": [-651, -454, -262, -120]}, "seebeck_coefficient_by_axis_microvolt_per_K": {"a": {"300 K": [-535, -340, -168, -81], "600 K": [-674, -477, -289, -145], "900 K": [-754, -556, -362, -189]}, "c": {"300 K": [-592, -396, -213, -83], "600 K": [-709, -511, -316, -138], "900 K": [-760, -562, -365, -175]}}, "conductivity_over_relaxation_time_1e18_per_ohm_m_s": {"300 K": [0.049, 0.49, 4.6, 36], "600 K": [0.041, 0.41, 4.0, 35], "900 K": [0.037, 0.37, 3.7, 34]}, "conductivity_over_relaxation_time_by_axis_1e18_per_ohm_m_s": {"a": {"300 K": [0.069, 0.69, 6.4, 47], "600 K": [0.056, 0.56, 5.4, 47], "900 K": [0.05, 0.5, 4.9, 46]}, "c": {"300 K": [0.0091, 0.093, 1.1, 13], "600 K": [0.011, 0.11, 1.1, 12], "900 K": [0.011, 0.11, 1.1, 11]}}, "fermi_level_above_the_conduction_band_bottom_eV": {"300 K": [-0.09, -0.03, 0.05, 0.18], "600 K": [-0.25, -0.13, -0.01, 0.16], "900 K": [-0.45, -0.27, -0.09, 0.12]}, "conductivity_mass_in_electron_masses": {"300 K": [0.57, 0.58, 0.61, 0.79], "600 K": [0.69, 0.69, 0.71, 0.8], "900 K": [0.76, 0.76, 0.77, 0.82]}, "seebeck_mass_in_electron_masses": {"300 K": [1.4, 1.4, 1.6, 2.8], "600 K": [2.1, 2.1, 2.2, 2.9], "900 K": [2.5, 2.5, 2.6, 2.9]}, "highest_power_factor_over_relaxation_time_1e10_W_per_m_K2_s": {"300 K": 24, "600 K": 74, "900 K": 120}, "doping_at_that_power_factor_per_cm3": {"300 K": 1e+21, "600 K": 1e+21, "900 K": 1e+21}, "seebeck_coefficient_at_that_power_factor_microvolt_per_K": {"300 K": -81, "600 K": -144, "900 K": -187}, "with_a_coefficient_of_at_least_100_microvolt_per_K": {"highest_power_factor_over_relaxation_time_1e10_W_per_m_K2_s": {"300 K": 20}, "doping_at_that_power_factor_per_cm3": {"300 K": 5e+20}, "seebeck_coefficient_at_that_power_factor_microvolt_per_K": {"300 K": -101}}, "gap_of_these_bands_eV": 2.7}, "structure": {"cell": {"a": 5.005, "c": 10.596}, "sites": [["Cu", "4d", 0, 0.5, 0.25], ["Be", "2a", 0, 0, 0], ["Si", "2b", 0, 0, 0.5], ["S", "8i", 0.2493, 0.2493, 0.1158]], "relaxed_in": "r²SCAN", "starting_structure": "a calculated one, made by putting other elements into a structure from the Materials Project or the Crystallography Open Database and relaxing it with the learned potential PET-OMat"}, "ground_state": {"method": "r²SCAN", "program": "dft", "energy_above_hull_meV_per_atom": 35, "magnetic_order": "none"}, "notes_on_the_results": {"notes": ["HSE06's levels were calculated at every k-point. A rough fit to them, from r²SCAN's bands, served only to choose the first of those k-points.", "The bands have a gap of 2.70 eV, against a gap of 1.84 eV in r²SCAN with spin–orbit coupling.", "Within 0.3 eV of their bottom, the conduction bands have minima at the zone-boundary point k = (0, 0, 1) (one valley), at the zone-boundary point k = (0.5, 0.5, 0) (2 valleys, 0.03 eV higher), at Γ (one valley, with one spin, 0.13 eV higher) and at the zone-boundary point k = (0, 0, 1) (one valley, 0.14 eV higher). Here k is in the reciprocal axes of the conventional cell. Valleys with a barrier of under 15 meV between them count as one. Where the coupling parts the spins, a valley that is named for a point may lie beside it. Where two bands cross, the interpolation can make the crossing look like a valley.", "The sums count the calculated bands' states within 1.2 eV of the band edges, with BoltzTraP2's limit on the Fermi function's argument (fd._FD_XMAX) set to 60. For the second set, our script finds the mean squared velocity at each energy in bins of 0.005 meV, on up to eight randomly shifted k-meshes.", "BoltzTraP2 interpolated the bands from 369 k-points that symmetry leaves distinct, and misses further points near the edges by about 1 meV. As a check, the sums were repeated with those further points in the interpolation, with other random shifts. That changes the given tables of Seebeck coefficients and conductivities by 1% or less, with a coefficient's size taken as at least 86 μV/K and at most 500.", "The highest power factor is sought among the dopings of 10¹⁷ to 10²¹ per cm³ that give the coefficient the carriers' own sign, and leave the Fermi level within 0.5 eV of the gap. At 300, 600 and 900 K it is still rising at one of those limits. At 300 K its coefficient is under 100 μV/K in size, so the carriers' own conduction of heat would leave a poor thermoelectric.", "The remaining notes are on the crystal's structure and ground state.", "The crystal lies 35 meV per atom above another structure of this formula, one from our own calculations in space group I-4."]}, "run_times": {"this_property": ["r²SCAN+SOC single point with band energies, 3 runs (8 atoms, 75 k-points): from 12 s (bands at 38 k-points) to 32 s (bands at 191 k-points) on 16 vCPUs (AMD EPYC), summing to 68 s.", "r²SCAN+SOC single point with band energies, 4 runs (8 atoms, 75 k-points): from 11 s (bands at 4 k-points) to 16 s (bands at 14 k-points) on 4 vCPUs (AMD EPYC), summing to 56 s.", "Gaussian-process model of a hybrid's correction to the bands, 4 runs: 2 s each on 4 vCPUs (AMD EPYC), summing to 8 s.", "HSE06+SOC single point with band energies, 7 runs (8 atoms, 75 k-points, light settings): from 89 s (bands at 12 k-points) to 16 min (bands at 132 k-points) on 16 vCPUs, summing to 45 min.", "BoltzTraP2, band interpolation and Boltzmann transport, 2 runs (8 atoms, 14 bands): 30 s (369 irreducible k-points) and 32 s (401 irreducible k-points) on 4 vCPUs (AMD EPYC).", "BoltzTraP2, band interpolation and search for valleys (8 atoms, 14 bands, 369 irreducible k-points): 7 s on 4 vCPUs (AMD EPYC).", "Together these used 12 vCPU-hours."]}}